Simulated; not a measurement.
{"formula": "GeSb2Te4", "space_group": "R3m", "property": "piezoelectric response", "method": {"name": "r²SCAN+rVV10, from the Berry phases and stresses of strained cells, the Born charges and the vibrations at Γ, at 0 K, with the response to a field in r²SCAN", "program": "dft", "known_error": "In our tests of r²SCAN on three crystals like wurtzite, d₃₃ was 2 to 20% from the measured one, and a soft crystal's coefficients, or those whose electrons' and atoms' parts largely cancel, can be much further off."}, "notes": ["The coefficients are the independent ones of one domain, in Voigt's notation, with x along a and y in the plane of a and b. e is for a held strain, and d for a free crystal.", "The remaining notes are on the crystal's structure and ground state.", "Without spin–orbit coupling, a narrow gap in r²SCAN+rVV10 of a compound of Sb, Te, Hg or Tl can be too wide as well as too narrow.", "With spin–orbit coupling a gap in r²SCAN+rVV10 is usually too narrow, so it needn't be nearer the real one than the gap without."], "caution": "Some of these results are doubtful; see the notes after them.", "structure": {"cell": {"a": 4.223, "c": 42.779}, "sites": [["Ge", "3a", 0, 0, 0], ["Sb", "3a", 0, 0, 0.2422], ["Sb", "3a", 0, 0, 0.4816], ["Te", "3a", 0, 0, 0.1081], ["Te", "3a", 0, 0, 0.3663], ["Te", "3a", 0, 0, 0.6164], ["Te", "3a", 0, 0, 0.8624]], "relaxed_in": "r²SCAN+rVV10", "starting_structure": "a calculated one from the Materials Project"}, "values": {"largest_longitudinal_e_C_per_m2": 0.77, "largest_longitudinal_d_pC_per_N": 17.7, "largest_shear_d_pC_per_N": 32.6, "size_of_hydrostatic_d_pC_per_N": 10.6, "largest_longitudinal_g_mV_m_per_N": 69.0, "largest_thickness_coupling_k2_percent": 3.6, "largest_shear_thickness_coupling_k2_percent": 2.9, "largest_clamped_film_e31f_C_per_m2": 0.8, "largest_harvesting_figure_GPa": 0.6, "e_C_per_m2": {"e15": -0.39, "e22": -0.64, "e31": -0.04, "e33": 0.61}, "d_pC_per_N": {"d15": -23.4, "d22": -11.3, "d31": -3.6, "d33": 17.7}, "elastic_constants_GPa": {"C11": 73.4, "C12": 23.4, "C13": 17.2, "C33": 41.7, "C44": 13.5, "C14": -3.3}}, "ground_state": {"method": "r²SCAN+rVV10", "program": "dft", "energy_above_hull_meV_per_atom": 17, "magnetic_order": "none"}, "notes_on_the_results": {"notes": ["The longitudinal e is largest in size along (x, y, z) = (0.00, 0.96, 0.27), at −0.77 C/m². Of that, −0.71 comes from the electrons with the atoms held, and −0.06 from the atoms' shifts, to which the vibration at 48 cm⁻¹ (53% Sb and 46% Te, by kinetic energy) gives −0.90.", "A plate's most nearly longitudinal thickness vibration has a coupling k² of up to 3.6%, with the plate's normal along c. Along it, the static permittivity with the cell held is 27.7, and the stiffness against stretching is 42 GPa. A shear thickness vibration's k² is up to 2.9%, with the normal along (x, y, z) = (0.00, 0.43, 0.90). Its motion is along (x, y, z) = (0.00, 0.82, −0.57), with an e of 0.48 C/m² in size and a stiffness at zero field of 18.4 GPa. The static permittivity along that normal is 47.2.", "In a film that its substrate holds in the plane, the transverse coefficient e₃₁,f, which is the charge on its faces for a stretch in the plane, is up to 0.80 C/m² in size, with the film's normal along (x, y, z) = (0.00, 0.96, 0.30). With that normal, e₃₁,f is +0.80 C/m² for a stretch along (x, y, z) = (1.00, 0.00, 0.00), against +0.52 for one across that. Of the +0.80, +0.63 comes from the electrons with the atoms held, and +0.17 from the atoms' shifts, to which the vibration at 48 cm⁻¹ (53% Sb and 46% Te, by kinetic energy) gives +0.64. The harvesting figure e₃₁,f²/ε is up to 0.6 GPa, with the normal along (x, y, z) = (0.00, −0.64, 0.77), where e₃₁,f is 0.61 C/m² in size and the film's relative permittivity is 69.6.", "In size, the largest longitudinal d is 17.7 pC/N, along c. The largest voltage coefficient g of a plate with electrodes on its faces, which is d over the free crystal's permittivity, both along its normal, is 69.0 mV m/N, along c. The largest shear coefficient of any cut is 32.6 pC/N in size, with the field along a, and the shear in a plane that contains the field. The hydrostatic coefficient, which is the polarisation that an equal pressure on all sides gives, is 10.6 pC/N in size. For a field along the polar axis, in whichever sense gives the larger result, the least of the three principal strain coefficients is −3.6 pC/N.", "Spin–orbit coupling closes the gap in r²SCAN+rVV10, so these values, which leave it out, may be far off.", "The remaining notes are on the crystal's structure and ground state.", "The crystal's relaxation moved far from the starting structure.", "Another structure of this formula, one from Alexandria in space group R-3m, lies 9 meV per atom below the crystal."]}, "run_times": {"this_property": ["r²SCAN+rVV10 finite-difference Γ-point phonons with their ground state (7 atoms, 196 k-points): 57 s on 16 vCPUs (AMD EPYC).", "r²SCAN DFPT permittivity and Born charges with their ground state (7 atoms, 196 k-points, 3,136-point k-mesh for the density and further k-points of its own for the field's response): 3.6 min on 16 vCPUs (AMD EPYC).", "r²SCAN+rVV10 single point with Berry-phase polarisation, 5 runs (7 atoms, 11×11×11 k-mesh): 92 s to 2.8 min each on 16 vCPUs (AMD EPYC), summing to 12 min.", "Together these used 4.3 vCPU-hours."]}}